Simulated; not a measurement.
{"formula": "ZrO2", "space_group": "Pbca", "property": "point defect", "of": {"defect": "interstitial H"}, "method": {"name": "HSE06 supercell at one k-point, with the atoms held where r²SCAN left them after a search in PBEsol, and corrected for its size", "program": "VASP 6.6.1, with our DFT code for the band gap and the permittivities, and pydefect 0.10.1 for the correction", "known_error": "Hydrogen's levels were 0.09 eV from measured ones on average in eight semiconductors, though in wide gaps it came out deep where a shallow state is also seen."}, "notes": ["Charges from +1 to −1 were calculated, in a supercell of 96 atoms whose images lie 10.5 Å apart. There, at one mean-value k-point, away from Γ, VASP relaxed 13 defect structures with PBEsol, and then, with r²SCAN, the best at each charge that the defect held. A relaxation stops, often at its first step in the second functional, once it is predicted to gain under 4 meV more in the first or 8 meV in the second, and that gain is counted. One that runs out of steps may have up to 50 meV left. The size correction (after Kumagai and Oba) uses a static permittivity of 22 to 28 by axis.", "Only its likeliest places were calculated, so a lower one may have been missed. Only the nearest neighbours are listed, so longer bonds may be left out.", "The remaining notes are on the crystal's structure and ground state.", "The gap in r²SCAN is typically 20 to 30% too narrow, by our tests."], "caution": "Some of these results are doubtful; see the notes after them.", "structure": {"cell": {"a": 5.099, "b": 10.092, "c": 5.27}, "sites": [["Zr", "8c", 0.247, 0.1156, 0.0342], ["O", "8c", 0.0021, 0.0222, 0.7388], ["O", "8c", 0.1277, 0.7104, 0.3742]], "relaxed_in": "r²SCAN", "starting_structure": "a calculated one from the Materials Project"}, "values": {"host_band_gap_eV": 5.38, "stable_charges": [1, -1], "transition_levels": [{"charges": "+1/-1", "above_valence_band_eV": 4.22, "below_conduction_band_eV": 1.16}]}, "ground_state": {"method": "r²SCAN", "program": "our DFT code", "energy_above_hull_meV_per_atom": 13, "magnetic_order": "none"}, "notes_on_the_results": {"notes": ["VASP then ran HSE06 on three of the defect's structures and on the perfect cell, with the atoms held. Those are the states that were stable in r²SCAN or might become so, and the hybrid hasn't tested any other charge. The valence-band top is the perfect cell's highest level, moved by r²SCAN's step from its k-point to the true top, and the gap of 5.4 eV is HSE06's by our DFT code.", "As the Fermi level rises through the gap, the defect's charge goes from +1 to −1. (+1/−1) lies 4.22 eV above the valence-band top and 1.16 eV below the conduction-band bottom. It takes more than one electron at once (negative U), and there the charge 0 lies 1.07 eV higher.", "Counting from the valence-band top, the study from r²SCAN's energies, in the same gap, has (+1/−1) at 4.12 eV.", "At a charge of +1, it has 1 O at 0.98 Å. At a charge of −1, it has 3 Zr at 1.98 to 2.30 Å and 5 O at 2.07 to 2.30 Å, and one O atom has moved 0.8 Å away from it.", "HSE06 often makes so wide a gap too narrow, by a few tenths of an eV or, in the widest, by over 2 eV, so levels may lie further from one edge or both than is given, and one just inside the true gap may be missed.", "The remaining notes are on the crystal's structure and ground state.", "The crystal lies 13 meV per atom above another structure of this formula, a measured one (COD 2300296) in space group P2_1/c."]}, "run_times": {"this_property": ["Our DFT code, r²SCAN single point (24 atoms, 48 k-points): 15 s on 4 vCPUs (AMD EPYC).", "Our DFT code, HSE06 single point with band energies (24 atoms, 18 k-points, bands at 3 k-points): 66 s on 16 vCPUs (AMD EPYC).", "Our DFT code, r²SCAN single point with band energies (24 atoms, 64 k-points, bands at 4 k-points): 18 s on 4 vCPUs (AMD EPYC).", "Our DFT code, r²SCAN DFPT Γ-point phonons, permittivity and Born charges with their ground state (24 atoms, 48 k-points, further k-points of its own for the field's response): 71 s on 16 vCPUs (AMD EPYC).", "pydefect, finite-size charge corrections, 22 runs: 2 to 4 s each on 4 vCPUs (AMD EPYC), summing to 50 s.", "Its runs, timed or not, include those on the perfect crystal, and the semilocal search for the defect's structures."]}}